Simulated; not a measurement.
{"film": "amorphous In–Sc oxide (In:Sc = 5:1)", "defect": "one added H", "series": "Added H atoms in amorphous In–Sc oxide (In:Sc = 5:1), from site to site", "method": "Plane-wave PAW DFT in our DFT code, at the one k-point (¼, ¼, ¼) and at the film's own fixed lattice. r²SCAN found the structures, with the middle of a smooth cutoff at 330 eV in the searches and then at 540 eV. HSE06, DD-PBE0 and HISS are single points at those structures, at 510 eV. DD-PBE0 has 1/ε∞ = 0.246 of exact exchange, by the film's calculated ε∞, and HISS is a double range-separated hybrid. An even number of electrons was relaxed without spin, and then tested for a lower magnetic state in r²SCAN, but in the hybrids only at saddles with a narrow gap. \"HSE06, relaxed\" is no single point, but has each structure converged again in HSE06. At each charge DFT relaxed starting structures about the site, and for a full shell that stayed there a learned potential proposed more. The lowest form at the site was taken, which needn't be the lowest in the cell. Where hops were searched, it then settled, step by step, into any lower minimum that it reaches with its electrons kept, either over less than 0.2 eV or, if that minimum is no hop away, by a way no higher than its lowest hop. Values are for the settled form unless they say otherwise. H was searched throughout one sphere, of radius 3.5 Å about an O, so its forms lie at different places. At +1 it's a hydroxyl. At −1 it was searched as H⁻ on metal, and separately as a hydroxyl beside two electrons that metals trap within 4.2 Å of the H, and a level takes the lower of those in each method unless it says otherwise. That second search mostly began by drawing two metals together as the O between them made way, or by making room for a lone pair on any Sn, Sb or Ge. It had no learned potential, hops or settling, so how fast its form arises is unknown, and charge 0 wasn't started from it. A formation energy has the Fermi level at the conduction edge, counts O from ½O₂ and H from ½H₂ at rest, and has Kumagai and Oba's correction for a charge's images. A level (q/q′) is the Fermi level at which those charges tie. Levels are counted from the same method's conduction edge in the perfect cell, with its atoms at rest, so a negative one is in the gap and a positive one in the band. That edge is at Γ, from a 2×2×2 mesh. Electrons that spread over more than a quarter of the atoms are the band's, and give no value. Atoms' shares and charges, lengths and harmonic wavenumbers are r²SCAN's. A free energy adds the ideal gas and three modes for each atom that comes or goes, and no other change in the film's vibrations or edges. To see whether the glass itself had relaxed, each full shell's form was undone, with any missing O put back in the best of up to 25 holes. A form one hop away wasn't, and may include such a gain. It's the end of one of the lowest few hops, and others may end lower. A metal counts as bonded to O and to H within 2.65 and 2.45 Å for In and 2.7 and 2.5 Å for Sc. A bond to O is broken or made if it passes that by 0.15 Å on both sides. Coordinates are in Å from the O, the vacant site, the H or the middle of two H.", "film's_making": "The film is modelled by 6 cubic and periodic cells of 150 atoms, with no surface and no hydrogen of their own. They're fully oxidised (In at +3, Sc at +3), so no cation dopes them, and they have no carriers. A learned potential cooled each from a melt, at 30 K/ps from 1,900 to 700 K, at no pressure. Its cations began mixed at random, and cells so small can't show whether they would separate. 2 more of this film's cells were dropped for beginning to crystallise. r²SCAN relaxed the cells to zero pressure, though a cube keeps a shear stress, mostly of 1 to 2 GPa, and aged them: it put a vacancy (neutral, and +2) or a proton at each O, or a hydride beside each metal atom, relaxed, undid that and relaxed again, and kept forms that were over 0.04 eV lower with no O–O or metal–metal bond. A wider search can still find lower ones. A sputtered or ALD film isn't made so, and its structure may differ.", "known_errors": "A random sample of defects was repeated, across some tens of amorphous oxides of In or Sn with various other cations. At the same structures, 34 r²SCAN levels differed in VASP by 0.03 eV, and 70 formation energies by 0.05 (root mean squares; 2 and 4% of the gap). From each method's conduction edge, 136 levels lay on average 0.53 eV higher in r²SCAN than in the RPA with G₀W₀'s edge, and 0.38 higher in HSE06 (20 and 14% of G₀W₀'s gap). DD-PBE0's and HISS's differed from the RPA's by 2 and 4% of it (root mean squares), though their gaps are 19 and 23% wider. None of those was a one-electron level, or that of a hydroxyl's own search. At 16 sites in ten oxides with other cations than In, Ga and Zn, about 50% more starts were added to r²SCAN's search for a hydroxyl at −1. Fourteen kept their energy within 0.05 eV. One came out 0.09 eV higher, and one 0.74 lower, which lowers its level by about a third of r²SCAN's gap. The following tests are of the same methods in amorphous In–Ga–Zn oxides. At 34 sites r²SCAN's search was repeated with twice the effort and another seed. Of their 60 forms, 49 kept their energy within 0.05 eV. Seven came out lower, by up to 0.4 eV (about 30% of r²SCAN's gap), and four higher, by up to 0.75. Forms in five compositions were relaxed again in cells eight times as large, in r²SCAN at the lower cutoff and with no new search. Some bare vacancies then gave their electrons to the band, and fell by 0.4 to 1.5 eV (30% of r²SCAN's gap or more), so the small cell can hold forms that a film wouldn't. They were all three neutral ones whose filled level lay within 0.3 eV of the conduction edge, three of 13 from there to 0.7, and seven of nine at +1 within 0.6, but none of 13 deeper forms. With electrons kept at the defect, 39 levels moved by 0.05 eV (root mean square; 4% of that gap), and 81 formation energies by 0.06, but 20 others, in which more than five atoms move over 0.5 Å, by 0.18 (15%). Those tests were made before the hydroxyl was searched at −1. With about twice the starts its energy stayed within 0.05 eV at 17 of 24 sites, fell at six, by up to 0.3 eV (about 25% of r²SCAN's gap), and rose at one, by 0.4. A site then also starts from the whole cell's other minima, which lowered about one in eight, by a median of 0.3 eV and up to 1.2. Others may be missed by as much. In cells eight times as large, 20 forms with two electrons trapped beside one H were relaxed again too. Five of the nine whose filled level lay over r²SCAN's conduction edge or within 0.3 eV of it gave them to the band, but none of 11 deeper ones. With their electrons kept, their levels moved by 0.05 eV (root mean square; 3% of r²SCAN's gap). With the hydroxyl, 13 r²SCAN levels differed in VASP by 0.02 eV (2% of the gap), and 11 lay on average 0.57 eV over the RPA's, HSE06's 0.36 over, DD-PBE0's 0.04 under and HISS's 0.06 over (19, 12, 1 and 2% of G₀W₀'s gap). The correction for images puts its whole charge at the H, which by a model of two point charges lowers its level by about 0.02 eV.", "lab_check": "Nothing that this method gives for defects in this film has been checked against measurements. Against six measured amorphous oxides with Sn or Mg, HSE06's gaps were on average 31% too narrow, and HISS's and DD-PBE0's 12 and 15% off (root mean squares). What follows is of the same method in oxides of In, Ga and Zn alone. We found no measured thermodynamic level or formation energy of this defect in an amorphous film, so those and their trends with composition are unchecked. r²SCAN and HSE06 make H a shallow donor in crystalline ZnO, In₂O₃ and β-Ga₂O₃, as H or muonium is observed to be, while DD-PBE0 and HISS put its (+1/−1) level 0.3 eV under β-Ga₂O₃'s conduction edge. In dense amorphous InGaZnO₄ each method makes the lowest H⁺ stabler than the lowest H⁻ up to the conduction edge, in all eight cells, and in HSE06 no neutral atom was stable at any of 58 sites, as measured carriers and muons imply. A hydroxyl beside two trapped electrons, which was searched after that check, is stabler than the cell's lowest H⁺ at the edge in one of them in DD-PBE0 and HISS, and in none in r²SCAN or HSE06. With no bar set, H⁻'s filled level there (at the 50 or so sites where it stood out from the valence band) was on average 27% shallower in HSE06 than a measured state that grows with H but may be OH's, and 3 to 6% deeper in HISS and DD-PBE0. Five of hydrogen's harmonic wavenumbers in crystalline ZnO and In₂O₃ were 5.3% from measured ones in r²SCAN (root mean square, with the stretches' anharmonicity taken out), which just misses our bar of 5%. HSE06's gap of amorphous InGaZnO₄ is 21% under measured ones, and DD-PBE0's and HISS's are 8 to 9% over.", "cell": {"atoms": "In50 Sc10 O90", "side_Å": 12.51, "film's_density_g/cm³": 6.45}, "site": "cell 2, site 112, an O that was chosen at random, apart from its cell's others", "cell's_gap_eV": {"r²SCAN": 1.54, "HSE06": 2.46, "DD-PBE0": 3.12, "HISS": 3.33, "HSE06, relaxed": 2.5}, "calculated_static_permittivity_in_the_correction": 18.0, "charges": [{"charge": "+1", "starting_structures": "58, of which 14 went to another place or bonding", "hydrogen_is": "a hydroxyl", "hydrogen": [{"nearest_O_Å": 1.001, "next_O_Å": 1.66, "between_those_O_Å": 2.65, "nearest_O's_metals": "Sc at 2.11 Å (6 O), In at 2.16 Å (6 O)", "Bader_charge_e": 0.62}], "from_the_chosen_site_Å": 5.55, "film's_change": {"furthest_move": "O by 0.53 Å", "move_over_0.5_Å": "1 O", "bonds_broken": "1 In–O"}, "atoms_within_3.5_Å_xyz": "H 0.00 0.00 0.00; O 0.22 -0.94 -0.25; O -0.66 1.44 0.50; O 1.89 1.21 -1.13; In 2.36 -0.97 -0.52; Sc -1.06 -1.65 -1.78; In -1.59 -1.41 1.78; Sc -2.40 1.33 -0.41; In 0.38 2.62 -0.89; O -0.45 0.24 2.83; O -2.62 -0.30 -1.63; In 1.54 -0.55 2.75; O -3.00 -0.03 1.14; O 2.00 1.55 1.99; Sc -0.01 2.35 2.23; O -0.23 -0.19 -3.23; O 0.22 -2.34 2.25; O -2.23 -2.44 -0.08; O -1.52 2.44 -1.91", "H's_wavenumbers_cm⁻¹": [2987, 1116, 942], "formation_energy_eV": {"r²SCAN": -0.95, "HSE06": -0.89, "DD-PBE0": -0.59, "HISS": -0.62, "HSE06, relaxed": -0.87}, "of_which_the_images'_correction_in_r²SCAN_eV": 0.09, "to_add_for_a_free_energy_eV": {"for its H, against 0.05 bar of H₂": {"100 °C": 0.43, "250 °C": 0.56}}}, {"charge": "0", "searched_without": "any start from the hydroxyl beside trapped electrons, which with one electron may be a form too, and the lowest", "starting_structures": "2, of which 1 trapped their charge elsewhere in the film and 1 gave electrons to the conduction band", "no_form": "r²SCAN found none here, and the hybrids weren't tried."}, {"charge": "−1", "starting_structures": "45, of which 7 went to another place or bonding and 12 gave electrons to the conduction band", "hydrogen_is": "H on metal", "hydrogen": [{"nearest_O_Å": 2.646, "its_metals": "In at 1.88 Å (4 O), In at 2.03 Å (4 O)", "Bader_charge_e": -0.5}], "from_the_chosen_site_Å": 2.65, "film's_change": {"furthest_move": "O by 2.16 Å", "move_over_0.5_Å": "3 O", "bonds_broken": "4 In–O", "bonds_made": "1 In–O and 1 Sc–O"}, "atoms_within_3.5_Å_xyz": "H 0.00 0.00 0.00; In -1.35 0.93 -0.93; In 1.17 -0.30 1.63; O 2.62 -0.31 0.19; O -1.72 -1.02 -1.73; Sc -0.65 -2.66 -0.38; O -2.28 1.30 0.99; O 0.89 -2.38 1.27; O -0.37 0.61 2.75; O -0.29 2.78 -0.55; In 2.31 0.17 -1.74; O 1.03 -1.29 -2.53; O -1.58 -2.15 1.53; O 1.58 2.40 1.18; In -0.44 2.61 1.85; In -2.37 -0.39 2.26", "H's_wavenumbers_cm⁻¹": [1478, 750, 591], "highest_filled_Kohn–Sham_level_with_over_8%_on_H,_where_near_or_over_the_valence_edge_eV": {"r²SCAN": -1.54, "HSE06": -2.32, "DD-PBE0": -2.98, "HISS": -3.13, "HSE06, relaxed": -2.35}, "formation_energy_eV": {"r²SCAN": 1.38, "HSE06": 1.25, "DD-PBE0": 0.95, "HISS": 0.82, "HSE06, relaxed": 1.23}, "of_which_the_images'_correction_in_r²SCAN_eV": 0.08, "to_add_for_a_free_energy_eV": {"for its H, against 0.05 bar of H₂": {"100 °C": 0.29}}}, {"charge": "−1", "starting_structures": "90, of which 37 gave electrons to the conduction band, 11 went to another place or bonding and 10 trapped their charge elsewhere in the film", "hydrogen_is": "a hydroxyl", "hydrogen": [{"nearest_O_Å": 0.998, "next_O_Å": 1.73, "between_those_O_Å": 2.72, "nearest_O's_metals": "In at 2.14 Å (5 O), Sc at 2.21 Å (7 O), In at 2.22 Å (5 O)", "Bader_charge_e": 0.59}], "trapped_electrons": {"of_the_highest_filled_level": "In with 3 O has 26% (and gains 0.84 e), In with 5 O has 10% (and gains 0.26 e)", "closest_of_those_metals": "In–In at 2.82 Å, against 3.71 in the perfect film"}, "from_the_chosen_site_Å": 2.14, "film's_change": {"furthest_move": "O by 0.95 Å", "move_over_0.5_Å": "6 O and 3 In", "bonds_broken": "10 In–O", "bonds_made": "6 In–O"}, "atoms_within_3.5_Å_xyz": "H 0.00 0.00 0.00; O -0.45 0.04 0.89; O 0.85 -0.19 -1.49; In 2.30 0.56 -0.06; O -2.21 -0.40 -0.87; Sc -1.02 -2.09 0.82; In -2.02 1.39 0.33; In 1.09 0.33 2.47; In -0.99 0.06 -2.59; O 0.70 -1.81 2.46; O -0.67 3.04 0.75; O -0.62 -3.17 -0.89; O -0.64 2.23 -2.42", "H's_wavenumbers_cm⁻¹": [3037, 1168, 1029], "trapped_electrons'_Kohn–Sham_level_eV": {"r²SCAN": -0.39, "HSE06": -0.92, "DD-PBE0": -1.56, "HISS": -1.42, "HSE06, relaxed": -0.99}, "of_which_the_images'_correction_in_r²SCAN_eV": 0.07, "relaxed_at_+1,_in_r²SCAN_at_the_lower_cutoff": {"over_the_form_given_at_+1_eV": 1.39, "film's_furthest_atom_from_its_first_place_Å": 0.86}}], "level_(+1/−1)_from_the_conduction_edge_eV": {"r²SCAN": 0.87, "HSE06": 0.68, "DD-PBE0": 0.39, "HISS": 0.39, "HSE06, relaxed": 0.66}, "that_level_with_each_form_at_−1_eV": {"searched as H⁻ on metal": {"r²SCAN": 1.17, "HSE06": 1.07, "DD-PBE0": 0.77, "HISS": 0.72, "HSE06, relaxed": 1.05}, "searched as a hydroxyl beside two trapped electrons": {"r²SCAN": 0.87, "HSE06": 0.68, "DD-PBE0": 0.39, "HISS": 0.39, "HSE06, relaxed": 0.66}}, "stable_charge_at_the_conduction_edge,_before_any_hop": {"r²SCAN": "+1", "HSE06": "+1", "DD-PBE0": "+1", "HISS": "+1", "HSE06, relaxed": "+1"}, "those_methods_agree_on_it": true, "notes": ["At charge +1, it settled outside the places or the bonding that were searched, and the values are for where it went.", "In the first form at −1, the film doesn't go back once the defect is undone, but in r²SCAN stays 0.99 eV over where it began.", "In the second form at −1, the film doesn't go back once the defect is undone, but in r²SCAN stays 0.13 eV over where it began.", "The second search at −1 passed over 1 of its lowest minima, as undoing such a one left the glass itself lower."], "note_on_the_runs": "A run of rough relaxations has up to four, with the time of all and the steps of the longest.", "run_times": ["rough r²SCAN relaxations of a search, in our DFT code, 61 runs (150 to 151 atoms): 57 to 2,503 s each on 4 vCPUs (AMD EPYC, AMD EPYC 9755, Intel Xeon).", "relaxations with a learned potential, and not DFT, 2 runs (151 atoms): 3 to 7 s each on one shared H100.", "r²SCAN relaxation and single point, in our DFT code, 6 runs (150 to 151 atoms): 187 to 377 s each on 8 vCPUs (AMD EPYC, AMD EPYC 9755, Intel Xeon 6975P-C).", "single points in HSE06, DD-PBE0, HISS, with the search for lower states, in our DFT code, 3 runs (151 atoms): 43 to 56 s each on one H100.", "HSE06 relaxation and single point, in our DFT code, 3 runs (151 atoms): 21 to 22 s each on one H100.", "r²SCAN force constants by finite differences, in our DFT code, 3 runs (151 atoms): 198 to 531 s each on 8 vCPUs (AMD EPYC 9755).", "the molecule H₂ in each method, in our DFT code (2 atoms): 141 s on 8 vCPUs (AMD EPYC).", "single points in HSE06, DD-PBE0, HISS, with the search for lower states, in our DFT code (150 atoms): 996 s on 16 vCPUs (Intel Xeon).", "HSE06 relaxation and single point, in our DFT code (150 atoms): 618 s on 16 vCPUs (Intel Xeon).", "single points in r²SCAN, HSE06, DD-PBE0, HISS, with the search for lower states, in our DFT code (150 atoms): 2,253 s on 32 vCPUs (AMD EPYC).", "single points in HSE06, with the search for lower states, in our DFT code (150 atoms): 36 s on one H100."]}